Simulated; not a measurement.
{"material": "amorphous As₂₆Te₇₄", "family": "selector and phase-change alloys", "design": {"base": "Te", "second": "As", "second_percent": 26, "third": null, "third_percent": 0, "fourth": null, "fourth_percent": 0}, "nominal_atomic_percent": {"As": 26.0, "Te": 74.0}, "method": "One cell of this glass. A learned potential (a NEP) made a melt of about 100 atoms at 1400 K. The DFT code then cooled it on r²SCAN+rVV10's own forces, from 1200 to 300 K at 14 K/ps under 0.3 GPa, at Γ, with large-core PAW datasets, a cutoff of 300 eV, a smearing of 0.15 eV, steps of 12 fs and a loose convergence of the electrons. It then relaxed the atoms and the volume at 0 K, with its usual datasets. One cell's values scatter about the glass's. The load was chosen to bring six trial glasses near their measured densities when a learned potential cooled them. So fast a quench leaves more disorder than a real glass has, and the composition may really crystallise or unmix. The DFT code calculated the cells in r²SCAN+rVV10 at Γ, without spin. A cell counts as relaxed if no force is over 0.15 eV/Å. A learned potential proposes how the ions follow a strain or a field, and directions in which it slides are pinned. That can leave one cell's modulus a fifth too high. The moduli are Voigt's averages, an upper bound. Neighbours are counted within 0.4 Å of the sum of their covalent radii but not across four-membered rings, and their means are over the atoms. The mean bond length averages each kind of bond's median. The formation energy is from the elements' crystals, in the same build and at the same cutoff but on their own k-meshes, with no correction. The electrons' responses are plain r²SCAN's. ε∞ and the Born charges are by perturbation theory, on a shifted 2×2×2 mesh. The spectrum is the DFT code's, of independent electrons on a 2×2×2 mesh, with the empty bands raised by HSE06's shift. Tauc's line is fitted where α is 100,000 to 400,000 per cm. The index is at 1550 nm, from that spectrum alone. The index leaves out the defects' absorption, below the Tauc gap or under 0.25 eV in r²SCAN. From that cut up to the foot of the range of Tauc's fit, or to 0.2 eV above the cut if that is higher, ε₂ is capped by a curve of Tauc's form, (1 − cut/E)², which is scaled to meet the spectrum there, so that ε₂ falls to zero with no step. That shape is a choice. The cut, and the share of ε₂ that the cap keeps, are the whole glass's. A nearly gapless cell's index can be a fifth from the others'. In plain r²SCAN this cell's gap is 0.66 eV at Γ, but 0.52 eV on the spectrum's mesh, so a gap at Γ overstates its band gap.", "check_against_measurements": "None of these values has been checked against measurements.", "atoms_in_the_cell": {"As": 26, "Te": 74}, "density_g_per_cm3": 5.449, "youngs_modulus_gpa": null, "mean_coordination": 2.4, "mean_bond_length_angstrom": 2.706, "formation_energy_ev_per_atom": 0.115, "static_dielectric_constant": 27.701, "refractive_index": 4.385, "tauc_gap_ev": 0.737, "bulk_modulus_gpa": null, "shear_modulus_gpa": null, "electronic_dielectric_constant": 16.686, "hse06_gap_between_levels_at_gamma_ev": 0.924, "failures": [], "structure_relaxed_by_dft": {"cubic_cell_side_angstrom": 15.141, "positions_angstrom": {"As": [[9.54, 11.649, 4.961], [12.924, 10.18, 6.309], [2.158, 4.426, 3.894], [2.796, 6.045, 12.5], [6.523, 12.209, 4.33], [6.49, 4.307, 5.985], [0.028, 7.439, 4.611], [10.605, 8.081, 0.974], [4.058, 12.679, 9.841], [6.643, 14.18, 5.84], [10.092, 2.916, 10.796], [5.19, 5.025, 3.911], [3.276, 12.066, 6.007], [7.014, 5.478, 2.296], [13.009, 4.546, 8.964], [4.962, 6.094, 0.967], [11.491, 4.401, 14.586], [6.109, 7.448, 12.301], [3.797, 14.867, 12.657], [10.271, 3.636, 6.707], [4.689, 0.003, 2.177], [0.182, 5.394, 9.132], [10.554, 10.886, 13.315], [1.297, 11.235, 2.17], [14.694, 9.577, 1.618], [5.358, 8.582, 0.854]], "Te": [[13.223, 13.672, 3.425], [7.038, 2.982, 1.288], [1.463, 0.493, 1.445], [2.846, 2.202, 5.178], [4.255, 3.397, 7.203], [12.443, 0.895, 0.125], [14.715, 3.907, 3.383], [6.356, 1.0, 4.078], [2.293, 14.48, 10.517], [15.055, 9.005, 10.084], [2.37, 11.224, 8.376], [4.906, 1.971, 11.791], [4.275, 12.723, 3.011], [6.523, 6.512, 7.393], [6.632, 12.289, 14.736], [8.474, 6.881, 11.249], [0.451, 13.565, 6.728], [1.978, 6.204, 5.964], [14.335, 1.381, 9.382], [13.039, 12.587, 7.383], [0.024, 9.788, 14.178], [14.064, 13.498, 12.611], [7.282, 8.877, 14.213], [12.292, 8.759, 9.894], [5.574, 10.732, 6.294], [13.539, 6.012, 14.77], [6.249, 14.981, 0.059], [13.719, 3.939, 5.991], [12.12, 8.729, 13.977], [4.717, 7.533, 4.539], [8.073, 2.217, 7.215], [12.126, 6.837, 7.948], [11.972, 1.764, 5.88], [12.294, 6.746, 2.465], [1.596, 3.712, 12.807], [8.567, 11.734, 1.479], [7.336, 0.754, 11.518], [7.026, 13.701, 9.297], [9.898, 11.385, 7.546], [14.793, 13.059, 1.223], [10.05, 14.228, 4.669], [9.49, 14.914, 8.097], [1.387, 3.054, 9.497], [14.917, 0.278, 4.728], [4.328, 11.141, 11.963], [7.882, 4.98, 9.409], [0.138, 6.6, 11.535], [10.401, 7.355, 4.526], [3.193, 2.822, 1.337], [8.472, 8.981, 7.259], [13.578, 1.102, 12.078], [3.437, 8.363, 9.212], [12.209, 4.357, 11.488], [3.934, 5.724, 10.163], [1.294, 7.711, 2.334], [9.443, 4.717, 4.431], [5.508, 5.201, 13.713], [2.53, 10.972, 14.991], [1.462, 0.363, 13.819], [10.046, 0.03, 14.187], [8.211, 11.845, 10.91], [11.986, 12.037, 11.44], [10.905, 0.388, 10.423], [0.268, 9.986, 5.403], [8.831, 1.278, 2.783], [10.945, 12.475, 0.197], [11.527, 2.953, 1.728], [4.147, 14.432, 6.798], [9.472, 6.031, 14.958], [6.877, 8.644, 3.005], [9.047, 2.663, 13.226], [5.936, 9.849, 10.075], [11.696, 10.448, 3.966], [1.144, 4.452, 0.314]]}}, "notes_on_the_results": {"why_null": "Values of youngs_modulus_gpa, bulk_modulus_gpa and shear_modulus_gpa that aren't known to be sound are left out."}, "run_times": ["melt and quench on a learned NEP in LAMMPS, and an anneal on PET-MAD-S 1.6, of which only 4 hot melts are used here, 6 runs (100 atoms): 922 to 1,618 s each on 4 vCPUs (AMD EPYC).", "r²SCAN+rVV10 dynamics in the DFT code, for one of a quench's four stages, 16 runs (100 atoms): 152 to 244 s each on one H100.", "r²SCAN+rVV10 relaxation, 4 runs (100 atoms): 157 to 315 s each on 8 vCPUs (AMD EPYC).", "r²SCAN optical spectrum and HSE06 levels in the DFT code, 4 runs (100 atoms): 246 to 552 s each on 16 vCPUs (Intel Xeon).", "r²SCAN+rVV10 elastic constants in the DFT code, with the ions' moves proposed by the learned potential PET-MAD-S 1.6, 4 runs (100 atoms): 192 to 372 s each on 16 vCPUs (AMD EPYC).", "r²SCAN response to a field in the DFT code, 3 runs (100 atoms): 23 to 39 s each on one H100.", "r²SCAN+rVV10 force constants in the DFT code, along moves proposed by the learned potential PET-MAD-S 1.6, 3 runs (100 atoms): 229 to 250 s each on 16 vCPUs (AMD EPYC, Intel Xeon)."]}